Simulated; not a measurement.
{"formula": "CaMnB4", "space_group": "Pbam", "property": "magnetic ground state among collinear orders", "method": {"name": "r²SCAN", "program": "dft", "known_error": "On metals of V to Ni other than oxides and halides in our tests, it told rightly whether a magnet has a net moment or is an antiferromagnet in 82 of 96, made strong magnets' net moments 14% too large on average, and gave moments to 13 of 22 that have no magnetic order. Its competing phases and elements may have used any of our builds. Put on one zero, their energies agreed within 0.13 meV per atom in nine of ten, but about one magnetic run in fifty ended in another state."}, "notes": ["The moments are spins alone, and a site's is that within a sphere whose radius is about 0.4 of its atom's shortest bond.", "A label such as B1 counts that element's sites, in the structure's order.", "Plain r²SCAN's moments in the antiferromagnetic metals that we tested were about right where the measured ones are large, but 1 to 2 μB too high where those are about 2 μB or less. Plain r²SCAN also gives moments, small or large, to many metals that have no magnetic order."], "caution": "Some of these results are doubtful; see the notes after them.", "values": {"magnetic_order": "antiferromagnetic", "kind_of_order_is_decided_in_this_method": true, "net_moment_μB_per_formula_unit": 0.0, "site_moments_μB": {"Mn": [2.09, -2.09], "B1": [0.03, -0.03], "B3": [0.03, -0.03], "B4": [0.04, -0.04]}, "list_of_orders": [{"order": "the ground state's order (spins opposed in all of the Mn–Mn pairs at 2.54 Å, none at 3.35 Å, all at 4.83 Å and none at 5.97 Å)", "energy_meV_per_magnetic_atom": -100}, {"order": "spins opposed in all of the Mn–Mn pairs at 2.54 Å, all at 3.35 Å, 1/3 at 4.83 Å and 3/4 at 5.97 Å", "energy_meV_per_magnetic_atom": -64}, {"order": "spins opposed in half of the Mn–Mn pairs at 2.54 Å, none at 3.35 Å, half at 4.83 Å and 1/4 at 5.97 Å", "energy_meV_per_magnetic_atom": -62}, {"order": "spins opposed in all of the Mn–Mn pairs at 2.54 Å, all at 3.35 Å, 1/3 at 4.83 Å and half at 5.97 Å", "energy_meV_per_magnetic_atom": -62}, {"order": "parallel spins", "energy_meV_per_magnetic_atom": 0}]}, "structure": {"cell": {"a": 5.965, "b": 11.544, "c": 3.368}, "sites": [["Ca", "4g", 0.1243, 0.1515, 0], ["Mn", "4g", 0.1291, 0.4149, 0], ["B", "4h", 0.0257, 0.69, 0.5], ["B", "4h", 0.1128, 0.5463, 0.5], ["B", "4h", 0.1389, 0.9682, 0.5], ["B", "4h", 0.2194, 0.8164, 0.5]], "relaxed_in": "r²SCAN", "starting_structure": "a calculated one from the Alexandria database"}, "ground_state": {"method": "r²SCAN", "program": "dft", "energy_above_hull_meV_per_atom": 10}, "notes_on_the_results": {"notes": ["By their coarse meshes of k-points, the list's energies can be several meV off.", "Spins are opposed in all of the Mn–Mn pairs at 2.50 Å and in none at 3.37 Å. The spins form alternating (010) layers, 2.0 to 3.8 Å apart.", "This is the lowest state found from 19 collinear starts. The list's distances and energies, per Mn, are from rougher runs with fewer k-points, on the structure relaxed from parallel spins. With the two compared states relaxed and with the full k-points, this state lies 109 meV per Mn below parallel spins. The list leaves out further states, from −57 up."]}}